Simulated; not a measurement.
{"formula": "Sr2MgIr3Ga4", "space_group": "P-4m2", "property": "plasma frequency and Fermi velocity", "method": {"name": "r²SCAN", "program": "The DFT code and BoltzTraP2 26.3.1", "known_error": "In our tests on 28 metals, its plasma frequencies missed the measured ones by 13% in the median and were mostly too high, most of all in the magnets Fe and FeSn, at 1.7 and 2.6 times the measured."}, "notes": ["BoltzTraP2 interpolated the bands from 252 irreducible k-points. The sums over the Fermi surface are at 300 K, without spin–orbit coupling. The plasma frequency is Drude's, unscreened. All electrons are taken to have one mean free path λ, which isn't calculated. Correlations that make electrons heavier are left out."], "values": {"plasma_frequency_eV": 3.76, "rms_fermi_velocity_1e5_m_per_s": 4.55, "resistivity_times_mean_free_path_1e-16_ohm_m2": 16.4, "lowest_plasma_frequency_eV": 2.69, "highest_plasma_frequency_eV": 4.2, "resistivity_times_mean_free_path_along_best_axis_1e-16_ohm_m2": 13.4, "resistivity_times_mean_free_path_along_worst_axis_1e-16_ohm_m2": 29.1}, "structure": {"cell": {"a": 4.293, "c": 10.73}, "sites": [["Sr", "2g", 0, 0.5, 0.2602], ["Mg", "1a", 0, 0, 0], ["Ir", "1b", 0.5, 0.5, 0], ["Ir", "2g", 0, 0.5, 0.6252], ["Ga", "1c", 0.5, 0.5, 0.5], ["Ga", "1d", 0, 0, 0.5], ["Ga", "2g", 0, 0.5, 0.8603]], "relaxed_in": "r²SCAN", "starting_structure": "a calculated one from the Alexandria database"}, "ground_state": {"method": "r²SCAN", "program": "dft", "energy_above_hull_meV_per_atom": 82, "magnetic_order": "none"}, "notes_on_the_results": {"notes": ["The plasma frequency is 4.20 eV in the ab plane and 2.69 along c, with a root mean square of 3.76. On their own k-mesh, these sums have 0.52 states per eV and atom at the Fermi level.", "The resistivity times λ is 13.4 × 10⁻¹⁶ Ω m² in the ab plane and 29.1 along c, with a harmonic mean of 16.4."]}, "run_times": {"this_property": ["r²SCAN single point with band energies (10 atoms, 256 k-points, bands at 50 k-points): 20 s on 4 vCPUs (AMD EPYC).", "r²SCAN single point with band energies, 4 runs (10 atoms, 256 k-points): from 13 s (bands at 112 k-points) to 51 s (bands at 320 k-points) on 16 vCPUs, summing to 1.7 min.", "BoltzTraP2, band interpolation and Boltzmann transport, 3 runs (10 atoms, 10 bands): from 3 s (50 irreducible k-points) to 4 s (252 irreducible k-points) on 4 vCPUs (AMD EPYC), summing to 11 s.", "Together these used 29 vCPU-minutes."]}}